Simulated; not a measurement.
{"formula": "PbCrO4", "space_group": "Pnma", "property": "lattice thermal conductivity", "of": {"temperature_K": 300}, "method": {"name": "harmonic phonons by finite displacements in r²SCAN", "program": "Our DFT code for the forces and phonopy 4.13 for the interpolation, with our own scripts for the force constants and sums", "known_error": "In our tests of r²SCAN, 11 of 136 crystals with a measured structure had an imaginary mode, and in 7 crystals whose lowest mode was at 20i to 73i cm⁻¹, VASP's lay within 9 cm⁻¹ of it."}, "notes": ["The vibrations are calculated without spin–orbit coupling, which can shift them with such heavy atoms.", "The remaining notes are on the crystal's structure and ground state.", "A real form can lie above another if it is made at high pressure or temperature. DFT can also misrank two forms, as r²SCAN puts rutile above anatase, and hcp Co above bcc.", "The gap in r²SCAN is typically 20 to 30% too narrow, by our tests."], "caution": "Some of these results are doubtful; see the notes after them.", "values": {"conductivity_W_per_m_K": null}, "structure": {"cell": {"a": 8.337, "b": 5.706, "c": 7.412}, "sites": [["Pb", "4c", 0.2049, 0.25, 0.1951], ["Cr", "4c", 0.056, 0.25, 0.6766], ["O", "4c", 0.2003, 0.25, 0.5272], ["O", "4c", 0.3815, 0.25, 0.9207], ["O", "8d", 0.0721, 0.0089, 0.7997]], "relaxed_in": "r²SCAN", "starting_structure": "a calculated one from the Materials Project"}, "ground_state": {"method": "r²SCAN", "program": "our DFT code", "energy_above_hull_meV_per_atom": 21, "magnetic_order": "none"}, "notes_on_the_results": {"notes": ["No conductivity was calculated, since the Boltzmann equation needs every phonon to be real.", "There are imaginary modes at 7 of the 8 wavevectors that were calculated. The lowest calculated mode is 54i cm⁻¹ at Γ. It has 63% of its kinetic energy on O and 37% on Pb. O moves furthest. So the crystal would distort at 0 K, unless zero-point motion prevents it. Heat can make such a structure stable, which harmonic phonons can't show.", "The remaining notes are on the crystal's structure and ground state.", "The crystal lies 21 meV per atom above another structure of this formula, a measured one (COD 9015975) in space group P2_1/c."]}, "run_times": {"this_property": ["Our DFT code, r²SCAN single point (24 atoms, 96 k-points): 44 s on 4 vCPUs (Intel Xeon).", "Our DFT code, r²SCAN single point, 93 runs: from 13 s (24 atoms, 96 k-points) to 2.0 min (48 atoms, 48 k-points) on 16 vCPUs, summing to 77 min.", "Our DFT code, r²SCAN DFPT permittivity and Born charges with their ground state (24 atoms, 48 k-points, further k-points of its own for the field's response): 46 s on 16 vCPUs (Intel Xeon).", "phonopy, phonon spectrum and thermal properties from given force constants (24 atoms): 12 s on 4 vCPUs (Intel Xeon).", "phonopy, phonon density of states from given force constants (24 atoms): 2 s on 4 vCPUs (Intel Xeon).", "Together these used 21 vCPU-hours."]}}